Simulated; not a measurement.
{"formula": "InOBr", "space_group": "Pmmn", "property": "band gap under pressure", "method": {"name": "r²SCAN+rVV10, from cells of slightly less and more volume with the shape and atoms relaxed, at 0 K", "program": "dft", "known_error": "In our tests of r²SCAN on nine mostly stiff crystals without moments, the gap's dE/d ln V was on average 1.0 eV from the measured one and its dE/dP 7 meV per GPa, though a soft crystal's error per GPa can be many times that."}, "notes": ["Its molecules, chains or layers are only weakly bound to one another, so the modulus, and any slope per GPa, is rough.", "The remaining notes are on the crystal's structure and ground state.", "The gap in r²SCAN+rVV10 is typically 20 to 30% too narrow, by our tests."], "caution": "Some of these results are doubtful; see the notes after them.", "structure": {"origin_choice": 2, "cell": {"a": 3.632, "b": 4.054, "c": 8.655}, "sites": [["In", "2a", 0.25, 0.25, 0.1145], ["O", "2b", 0.25, 0.75, 0.0379], ["Br", "2b", 0.25, 0.75, 0.66]], "relaxed_in": "r²SCAN+rVV10", "starting_structure": "a calculated one from the Materials Project"}, "values": {"gap_slope_with_pressure_meV_per_GPa": -0.4, "gap_slope_with_log_volume_eV": 0.01, "least_direct_gap_slope_with_log_volume_eV": 0.29, "hydrostatic_bulk_modulus_GPa": 27.8}, "ground_state": {"method": "r²SCAN+rVV10", "program": "dft", "energy_above_hull_meV_per_atom": 0, "band_gap_eV": 2.69, "magnetic_order": "none"}, "notes_on_the_results": {"notes": ["With 2% less and more volume (steps of 0.02 in ln V), and the shape and atoms relaxed, the pressure changes by +0.63 and −0.48 GPa, which is a bulk modulus of 27.8 GPa. Each 1% of volume changes a by 0.08%, b by 0.10% and c by 0.81%.", "The r²SCAN+rVV10 gap changes by +2 meV when squeezed and by +2 meV when stretched, so dE/d ln V is 0.01 eV and dE/dP is −0.4 meV per GPa. The two sides differ, so that slope is rough.", "The least direct gap changes by −7 meV when squeezed and by +4 meV when stretched, so its dE/d ln V is 0.29 eV and its dE/dP is −10.3 meV per GPa.", "A slope of under 1 eV in the volume is within the method's error, so even its sign is unsure."]}, "run_times": {"this_property": ["r²SCAN+rVV10 relaxation in a fixed cell, 6 runs (6 atoms, 294 k-points): from 6 s (1 step) to 12 s (4 steps) on 16 vCPUs (AMD EPYC), summing to 58 s.", "r²SCAN+rVV10 single point with band energies, 3 runs (6 atoms, 80 k-points, bands at 57 k-points): 8 s each on 4 vCPUs (AMD EPYC), summing to 24 s.", "Together these used 17 vCPU-minutes."]}}